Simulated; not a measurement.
{"formula": "CdSe", "space_group": "P6_3mc", "property": "the elastic constants, and the bulk, shear and Young's moduli", "method": {"name": "small strains, starting from the crystal as relaxed in BEEF-vdW", "program": "VASP 6.6.1", "run_in": "BEEF-vdW", "as_run": ["VASP strained the relaxed crystal, in BEEF-vdW."], "in_general": "The cell is strained slightly along each independent direction, its atoms are relaxed, and the elastic constants are read from the stresses, in the ground state's own method and magnetic order. The moduli are Hill's means for a dense polycrystal at 0 K. They say how a perfect crystal gives at first, and nothing of when it yields or breaks. Our DFT code, VASP or ABINIT gives the forces and stresses, and our own scripts fit the constants to them. Outside our DFT code they also relax the atoms, and they correct VASP's stress for its cutoff."}, "notes": ["VASP strained the relaxed crystal, in BEEF-vdW."], "values": {"bulk_modulus_in_GPa": 41, "shear_modulus_in_GPa": 14, "Young's_modulus_in_GPa": 37}, "structure": {"cell": {"a": 4.418, "c": 7.222}, "sites": [["Cd", "2b", "1/3", "2/3", 0], ["Se", "2b", "1/3", "2/3", 0.3752]], "relaxed_in": "BEEF-vdW", "starting_structure": "a measured one from the Crystallography Open Database"}, "notes_on_the_results": {"notes": ["Elastic constants in GPa (atoms relaxed under strains of about 1%, x along a and y in the plane of a and b): C₁₁ = 60.3, C₁₂ = 34.4, C₁₃ = 28.4, C₃₃ = 69.0, C₄₄ = 11.7.", "A polycrystal, by Hill's mean: bulk modulus 41.4 GPa, shear modulus 13.6 GPa, Young's modulus 36.7 GPa, Poisson's ratio 0.35."]}, "run_times": {"this_calculation": ["The learned potential PET-OMat, finite-difference Hessian to precondition DFT's relaxation, 5 runs (4 atoms): 8 to 9 s each on 4 vCPUs (AMD EPYC), summing to 44 s.", "VASP, BEEF-vdW relaxation in a fixed cell for the elastic constants, 5 runs (4 atoms, 600 k-points): from 65 s to 2.9 min (both of those: 2 steps) on 16 vCPUs (AMD EPYC), summing to 9.6 min.", "Together these used 2.6 vCPU-hours."]}}